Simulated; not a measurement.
{"formula": "Sc4RhAu2Zn", "space_group": "R-3m", "property": "Bader charges", "method": {"name": "r²SCAN, with Bader's analysis of the density", "program": "our DFT code", "known_error": "In our tests on over 100 crystals, our DFT code's and VASP's mean charges of an element differed by 0.01 e in the median, and by about 0.3 e at most, in perchlorates, where our DFT code's match a calculation with all the electrons."}, "notes": ["A Bader charge is not an oxidation state: in a salt it's usually smaller, and in an alloy it also counts how the atoms share the space.", "Our own script averages the atoms' charges, and gives any maximum of the density on a bond between two like atoms of a non-metal or metalloid to those atoms.", "Electrons between the atoms, as in an electride, count as an atom's unless the density has a maximum there.", "The values leave out spin–orbit coupling."], "values": {"mean_charges_e": {"Sc": 1.59, "Rh": -1.79, "Au": -1.88, "Zn": -0.81}, "mean_basin_volumes_Å3": {"Sc": 11.1, "Rh": 26.1, "Au": 28.4, "Zn": 20.8}}, "structure": {"cell": {"a": 4.718, "c": 23.019}, "sites": [["Sc", "6c", 0, 0, 0.1203], ["Sc", "6c", 0, 0, 0.3712], ["Rh", "3a", 0, 0, 0], ["Au", "6c", 0, 0, 0.2442], ["Zn", "3b", 0, 0, 0.5]], "relaxed_in": "r²SCAN", "starting_structure": "a calculated one from the Alexandria database"}, "ground_state": {"method": "r²SCAN", "program": "our DFT code", "energy_above_hull_meV_per_atom": 30, "magnetic_order": "none"}, "run_times": {"this_property": ["Our DFT code, r²SCAN single point with Bader charges (8 atoms, 784 k-points): 28 s on 4 vCPUs (AMD EPYC)."]}}